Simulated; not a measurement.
{"formula": "Ba3Ca4Ag4", "space_group": "Immm", "property": "relaxed structure and formation energy", "method": {"name": "r²SCAN", "program": "dft", "known_error": "On alloys and other crystals with few anions or none in our tests, it missed measured formation enthalpies by 0.05 eV per atom and volumes by 1.5% on average. Its competing phases and elements may have used any of our builds. Put on one zero, their energies agreed within 0.13 meV per atom in nine of ten, but about one magnetic run in fifty ended in another state."}, "notes": ["A learned potential took the relaxation's first steps, and DFT finished it. No distortion of lower symmetry was looked for, except any that an order of spins or orbitals brings, so the crystal may be unstable against one.", "The hull is built from a list of measured and predicted phases of these elements, in the same method. Most of those were relaxed by a learned potential and then loosely by DFT, which in a few left the potential's cell as it was.", "In our tests the cohesive energies of 22 transition metals missed by 0.4 eV per atom on average, and a compound carries its elements' errors in proportion.", "The states at the Fermi level are averaged over about 0.1 eV.", "A label such as Ba1 counts that element's sites, in the structure's order.", "The formation energy is relative to bcc Ba, fcc Ca and fcc Ag.", "Our list of phases has no other structure of this formula, so none was compared."], "values": {"formation_energy_eV_per_atom": -0.185, "energy_above_hull_meV_per_atom": 45, "cohesive_energy_eV_per_atom": 2.54, "band_gap_eV": 0.0, "states_at_fermi_level_per_eV_per_atom": 0.82, "unenhanced_sommerfeld_coefficient_mJ_per_K2_per_mol_of_atoms": 1.94, "density_g_per_cm3": 4.25, "volume_Å3_per_atom": 35.68, "magnetic_order": "none", "dimensions_of_bonding": 3, "is_polar": false, "nearest_neighbours_Å": {"Ca–Ag": 3.14, "Ba–Ag": 3.52}, "neighbours": {"Ba1": "4 Ag at 3.56 Å and 8 Ca at 4.27 Å", "Ba2": "6 Ag (2 at 3.52 and 4 at 3.60 Å), 1 Ba at 3.81 Å and 4 Ca at 3.98 Å", "Ca": "4 Ag (2 at 3.14, 1 at 3.30 and 1 at 3.40 Å), 3 Ca (1 at 3.66 and 2 at 3.73 Å) and 5 Ba (2 at 3.98, 2 at 4.27 and 1 at 4.40 Å)", "Ag1": "2 Ca at 3.30 Å and 6 Ba (2 at 3.56 and 4 at 3.60 Å)", "Ag2": "6 Ca (4 at 3.14 and 2 at 3.40 Å) and 2 Ba at 3.52 Å"}, "energy_above_that_mixture_meV_per_atom": 45}, "structure": {"cell": {"a": 4.43, "b": 9.777, "c": 18.122}, "sites": [["Ba", "2a", 0, 0, 0], ["Ba", "4j", 0.5, 0, 0.3949], ["Ca", "8l", 0, 0.3129, 0.3256], ["Ag", "4h", 0, 0.2153, 0.5], ["Ag", "4i", 0, 0, 0.2443]], "relaxed_in": "r²SCAN", "before_relaxation": {"source": "a calculated one from the Alexandria database", "space_group": "Immm", "cell": {"a": 4.53, "b": 9.775, "c": 17.888}, "sites": [["Ba", "2a", 0, 0, 0], ["Ba", "4j", 0.5, 0, 0.3916], ["Ca", "8l", 0, 0.3112, 0.3265], ["Ag", "4h", 0, 0.2097, 0.5], ["Ag", "4i", 0, 0, 0.2395]]}}, "notes_on_the_results": {"notes": ["No lower state came from starting with parallel spins. The first, coarse run had moments, which died in the relaxation."]}, "run_times": {"relaxation_and_ground_state": ["The learned potential PET-MAD, first guess at the structure, which DFT may not use (11 atoms): 13 s on 4 vCPUs (AMD EPYC).", "r²SCAN single point, 4 runs (11 atoms): from 9 s (80 k-points, light settings) to 59 s (80 k-points, spin-polarised, light settings) on 4 vCPUs (AMD EPYC), summing to 2.0 min.", "r²SCAN relaxation, 2 runs (11 atoms): 17 s (225 k-points, 4 steps) and 57 s (120 k-points, spin-polarised, 6 steps) on 16 vCPUs (AMD EPYC).", "r²SCAN single point with band energies (11 atoms, 135 k-points, bands at 100 k-points): 21 s on 16 vCPUs (AMD EPYC).", "Together these used 34 vCPU-minutes."]}}